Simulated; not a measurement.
{"material": "amorphous SiO₂/largely crystalline HfO₂ with an oxide layer of 75% Ce and 25% Eu", "family": "dipole layers between amorphous silica and largely crystalline hafnia", "design": {"dopant": "Eu", "codopant": "Ce", "share": 75}, "added_cations_1e14_per_cm2": {"Ce": 5.44, "Eu": 1.81}, "method": "Learned potentials made this structure. NEP89 quenched the two films, and PET-MAD relaxed them, and then, with every mass set to 25 u, melted the middle of the stack at 5000 K, held it at 3200 K for 4.5 ps, cooled it to 1400 K in 9 ps and then to 100 K, and relaxed it. r²SCAN in VASP at 420 eV (PAW, Γ point, dipole correction) then relaxed it for up to 12 steps, towards 0.12 eV/Å. Atoms tagged 0 stayed where the potentials put them, and those tagged 2 moved as one body. A threshold shift is the vacuum step of a blank, which is the same stack with a layer of HfO₂, less this stack's. The learned potential is poor for open 4f shells, so it melted Y in place of Eu, and only the DFT relaxation tells the two apart. There Eu is trivalent, with its 4f electrons held in the core, so their levels are left out of the gap. Our DFT code has no PAW file of Eu, Gd or Yb with 4f in the core, so VASP calculated these cells. The undoped ones are our DFT code's.", "check_against_measurements": "This method missed its check: for six elements, differences between mean shifts were 0.32 V off, where 0.25 was allowed and predicting no change gives 0.44. That supports a large change's direction, and not its size. The other quantities are unchecked. No measured shift was compared for Ce. No measured shift was compared for Eu.", "limits": "There is no silicon channel, gate metal or fixed charge, and the layer was put at the interface by hand. The potentials have no explicit long-range electrostatics. PET-MAD's energies favour large dipoles more than r²SCAN's do, so it probably exaggerates differences between layers. The slab's free faces can set its gap. The melt's height is fixed by an assumed volume for each oxide, which the added thickness mostly repeats.", "note": "This is one small glass. Its step scatters from glass to glass by 0.6 to 1.2 V, depending on the layer, so only the mean of many is a prediction. A state's shares are of its weight inside VASP's PAW spheres, and another division would give other shares.", "zero_of_the_shifts": "The blank only adds HfO₂ to HfO₂, which should shift nothing, yet its vacuum step lies 0.26 ± 0.05 V from that of the stack with no layer, for an unknown cause. So the zero of these shifts is unsure by about that much, and those from the blank were mostly more negative than the measured ones.", "threshold_shift_of_all_cells_V": {"mean": -0.483, "standard_error": 0.062, "cells": 123, "mean_from_the_stack_with_no_layer": -0.203}, "r2SCAN": {"vacuum_step_hafnia_less_silica_eV": -0.153, "slab_gap_eV": 1.2, "highest_filled_state_shares": {"O": 0.9, "Si": 0.0, "Hf": 0.08, "Eu": 0.01, "Ce": 0.01}, "lowest_empty_state_shares": {"O": 0.02, "Si": 0.0, "Hf": 0.0, "Eu": 0.0, "Ce": 0.98}, "threshold_shift_V": -1.308, "largest_force_left_eV_per_angstrom": 0.224, "dopants": {"Ce": {"effective_coordination_number": 4.7, "oxygen_bond_angstrom": 2.216, "share_of_its_oxygens_on_Si": 0.38, "share_of_its_oxygens_on_Hf": 0.46}, "Eu": {"effective_coordination_number": 5.67, "oxygen_bond_angstrom": 2.308, "share_of_its_oxygens_on_Si": 0.18, "share_of_its_oxygens_on_Hf": 0.73}}, "Si_O_Si_bridges": 43, "oxygens_on_one_Si": 10, "O_O_bonds": 0}, "structure_from_the_learned_potentials": {"cell_angstrom": [10.5, 10.5, 29.0], "elements": "O Si O O O O O O O O O O O Si Si Si O O Si Si O O O O Si Si O Si Si O Si O Si O O O O Si O Si Si O O O Si O O O O O Si O O O O O O O Si O Si O Si O O Si Si Si Si O O O Hf O O Hf Hf O O O O O O O O O O O O Hf O O O Hf O Hf O O O O O O Hf O Hf O O Hf Hf Hf O O Hf O O O Hf Hf O O O O Hf O Hf Hf O Hf O Hf O Hf O O Hf Hf O O O Hf O O O Hf Eu Eu O Ce O O O Ce O O O O Ce Ce O O O Ce Ce O O O O", "tags": "01100111000100001100110111110001100100111000001010010110000111100011001111121122222111212221111211212221112211212222112211212122112221122211121211111111111111111111111", "positions_angstrom": [[9.02, 7.674, 5.936], [9.023, 8.799, 11.961], [3.551, 6.813, 10.423], [6.569, 7.898, 8.546], [5.704, 0.952, 7.588], [5.073, 8.215, 12.012], [3.672, 3.436, 11.233], [2.443, 1.885, 9.468], [7.184, 9.766, 5.998], [5.627, 4.313, 5.37], [6.888, 3.154, 7.255], [9.249, 2.394, 11.953], [9.786, 10.264, 5.896], [10.114, 6.482, 6.274], [3.222, 9.884, 6.216], [6.782, 3.162, 5.626], [8.341, 8.362, 10.539], [8.161, 9.773, 12.898], [4.653, 4.762, 6.636], [9.652, 3.538, 5.911], [5.909, 6.077, 10.392], [1.181, 6.498, 13.569], [3.261, 10.345, 7.768], [5.711, 2.269, 9.671], [4.781, 1.159, 14.597], [2.206, 6.356, 9.681], [4.536, 0.04, 10.937], [10.098, 6.136, 13.409], [9.175, 4.836, 8.533], [6.327, 1.685, 5.136], [5.993, 0.391, 6.064], [6.89, 10.318, 9.707], [4.178, 9.57, 12.213], [0.166, 2.249, 5.769], [3.303, 5.57, 6.211], [9.841, 4.946, 12.373], [5.41, 5.811, 7.602], [2.508, 6.942, 6.628], [6.499, 1.437, 11.89], [2.351, 3.278, 10.343], [7.641, 8.966, 9.215], [2.224, 7.022, 8.221], [3.272, 8.268, 6.136], [9.987, 6.098, 7.866], [8.67, 9.215, 6.427], [1.891, 0.118, 5.595], [9.244, 7.456, 12.871], [4.352, 3.371, 7.472], [8.977, 6.137, 17.938], [10.084, 5.055, 5.464], [0.534, 0.724, 6.298], [9.691, 4.226, 9.927], [1.067, 7.062, 5.917], [1.929, 9.734, 9.887], [1.129, 3.235, 11.418], [8.748, 9.251, 8.048], [8.274, 3.358, 5.055], [9.363, 3.619, 7.494], [5.638, 2.512, 8.061], [2.582, 9.012, 12.235], [5.933, 0.813, 10.532], [4.599, 5.661, 12.646], [10.049, 3.672, 11.415], [4.597, 10.316, 5.496], [0.81, 0.624, 7.928], [6.348, 6.304, 8.802], [1.402, 8.786, 11.059], [4.782, 6.707, 11.447], [2.168, 0.381, 8.818], [7.698, 5.417, 8.797], [1.134, 7.248, 10.558], [2.094, 4.731, 9.551], [0.178, 0.285, 16.24], [6.406, 1.175, 14.704], [5.735, 1.164, 18.956], [1.986, 0.738, 23.513], [1.867, 9.845, 19.792], [3.692, 8.964, 20.392], [3.735, 7.137, 23.944], [3.735, 9.944, 23.885], [7.234, 9.946, 23.893], [7.237, 1.888, 23.943], [3.736, 4.695, 23.89], [4.244, 2.532, 13.912], [8.929, 8.634, 18.314], [7.194, 9.06, 20.152], [8.976, 4.741, 21.937], [1.351, 5.696, 17.746], [8.985, 7.463, 22.129], [8.985, 0.741, 23.515], [5.484, 9.989, 21.931], [5.667, 6.123, 17.997], [3.586, 5.657, 19.485], [5.373, 9.921, 19.788], [0.249, 8.629, 20.207], [1.986, 5.989, 23.517], [5.463, 3.534, 17.976], [0.448, 10.444, 18.192], [8.975, 9.99, 21.931], [7.232, 3.684, 20.262], [7.234, 4.697, 23.898], [5.485, 4.741, 21.936], [5.487, 0.74, 23.517], [8.241, 3.018, 15.75], [5.601, 4.874, 19.66], [2.209, 8.403, 18.24], [3.736, 1.885, 23.943], [0.236, 3.326, 22.417], [0.194, 7.426, 18.269], [3.596, 9.65, 16.983], [1.983, 4.737, 21.935], [7.144, 3.602, 13.288], [3.738, 8.575, 22.414], [1.986, 2.21, 22.125], [5.486, 7.462, 22.131], [1.983, 9.986, 21.93], [4.003, 2.344, 18.599], [8.88, 4.962, 19.776], [0.234, 9.945, 23.883], [0.237, 7.137, 23.943], [0.231, 2.184, 16.746], [0.131, 3.55, 20.317], [0.236, 8.574, 22.413], [3.289, 0.396, 18.722], [7.236, 3.331, 22.42], [9.178, 9.992, 19.786], [7.237, 7.139, 23.945], [3.736, 3.326, 22.417], [0.179, 8.098, 16.289], [0.092, 2.097, 18.843], [0.238, 1.886, 23.942], [8.984, 5.991, 23.52], [5.488, 2.213, 22.131], [10.448, 9.813, 14.406], [7.13, 7.498, 18.263], [5.487, 5.99, 23.521], [8.986, 2.214, 22.129], [0.235, 4.695, 23.888], [3.513, 8.043, 15.831], [1.775, 4.838, 19.684], [4.033, 3.271, 20.297], [1.986, 7.46, 22.127], [0.361, 0.778, 20.38], [7.235, 8.58, 22.417], [3.571, 6.411, 17.34], [1.708, 8.468, 14.595], [5.361, 8.872, 18.075], [7.303, 2.041, 17.318], [9.134, 3.567, 18.253], [4.346, 10.339, 13.629], [0.017, 9.354, 11.614], [5.649, 3.626, 12.104], [0.174, 6.071, 19.947], [7.245, 6.222, 19.931], [9.379, 5.959, 14.848], [0.829, 3.841, 14.691], [8.695, 8.538, 15.21], [2.657, 4.41, 13.961], [8.636, 1.145, 18.841], [7.189, 7.773, 16.23], [2.087, 10.286, 15.847], [8.155, 1.535, 13.6], [9.973, 4.378, 16.302], [4.426, 0.896, 16.183], [2.016, 3.039, 18.596], [3.37, 5.016, 15.637], [8.609, 0.18, 16.038]]}, "structure_after_r2SCAN": {"cell_angstrom": [10.5, 10.5, 29.0], "elements": "O Si O O O O O O O O O O O Si Si Si O O Si Si O O O O Si Si O Si Si O Si O Si O O O O Si O Si Si O O O Si O O O O O Si O O O O O O O Si O Si O Si O O Si Si Si Si O O O Hf O O Hf Hf O O O O O O O O O O O O Hf O O O Hf O Hf O O O O O O Hf O Hf O O Hf Hf Hf O O Hf O O O Hf Hf O O O O Hf O Hf Hf O Hf O Hf O Hf O O Hf Hf O O O Hf O O O Hf Eu Eu O Ce O O O Ce O O O O Ce Ce O O O Ce Ce O O O O", "tags": "01100111000100001100110111110001100100111000001010010110000111100011001111121122222111212221111211212221112211212222112211212122112221122211121211111111111111111111111", "positions_angstrom": [[9.02, 7.674, 5.936], [9.043, 8.724, 11.922], [3.511, 6.702, 10.477], [6.569, 7.898, 8.546], [5.704, 0.952, 7.588], [5.061, 8.179, 11.968], [3.627, 3.476, 11.261], [2.474, 1.872, 9.461], [7.184, 9.766, 5.998], [5.627, 4.313, 5.37], [6.888, 3.154, 7.255], [9.228, 2.203, 11.776], [9.786, 10.264, 5.896], [10.114, 6.482, 6.274], [3.222, 9.884, 6.216], [6.782, 3.162, 5.626], [8.324, 8.312, 10.515], [8.178, 9.669, 12.882], [4.653, 4.762, 6.636], [9.652, 3.538, 5.911], [5.902, 6.066, 10.367], [1.189, 6.214, 13.296], [3.261, 10.345, 7.768], [5.715, 2.262, 9.675], [4.825, 1.106, 14.554], [2.186, 6.32, 9.666], [4.531, 0.017, 10.884], [10.078, 5.971, 13.256], [9.175, 4.836, 8.533], [6.327, 1.685, 5.136], [5.993, 0.391, 6.064], [6.91, 10.322, 9.689], [4.184, 9.542, 12.16], [0.166, 2.249, 5.769], [3.303, 5.57, 6.211], [9.669, 4.777, 12.289], [5.41, 5.811, 7.602], [2.508, 6.942, 6.628], [6.497, 1.369, 11.903], [2.35, 3.267, 10.32], [7.641, 8.958, 9.209], [2.224, 7.022, 8.221], [3.272, 8.268, 6.136], [9.987, 6.098, 7.866], [8.67, 9.215, 6.427], [1.891, 0.118, 5.595], [9.303, 7.341, 12.749], [4.352, 3.371, 7.472], [9.137, 5.858, 17.722], [10.084, 5.055, 5.464], [0.534, 0.724, 6.298], [9.698, 4.161, 9.878], [1.067, 7.062, 5.917], [1.931, 9.706, 9.841], [1.108, 3.188, 11.376], [8.748, 9.251, 8.048], [8.274, 3.358, 5.055], [9.363, 3.619, 7.494], [5.638, 2.512, 8.061], [2.591, 8.977, 12.153], [5.94, 0.795, 10.522], [4.692, 5.601, 12.642], [10.002, 3.53, 11.343], [4.597, 10.316, 5.496], [0.81, 0.624, 7.928], [6.348, 6.304, 8.802], [1.388, 8.767, 10.998], [4.793, 6.654, 11.444], [2.168, 0.381, 8.818], [7.698, 5.417, 8.797], [1.106, 7.228, 10.511], [2.068, 4.697, 9.501], [0.316, 0.031, 16.01], [6.434, 1.086, 14.773], [5.91, 0.844, 18.582], [2.151, 0.374, 23.2], [2.029, 9.542, 19.533], [3.846, 8.612, 20.097], [3.9, 6.772, 23.631], [3.9, 9.579, 23.572], [7.399, 9.581, 23.58], [7.402, 1.523, 23.63], [3.901, 4.33, 23.577], [4.323, 2.462, 13.812], [9.081, 8.356, 18.009], [7.325, 8.728, 19.821], [9.141, 4.376, 21.624], [1.496, 5.426, 17.522], [9.15, 7.098, 21.816], [9.15, 0.376, 23.202], [5.649, 9.624, 21.618], [5.854, 5.812, 17.816], [3.742, 5.333, 19.261], [5.488, 9.627, 19.503], [0.41, 8.311, 19.895], [2.151, 5.624, 23.204], [5.623, 3.244, 17.683], [0.602, 10.174, 17.943], [9.14, 9.625, 21.618], [7.39, 3.328, 19.925], [7.399, 4.332, 23.585], [5.65, 4.376, 21.623], [5.652, 0.375, 23.203], [8.43, 2.817, 15.518], [5.747, 4.53, 19.423], [2.373, 8.174, 17.934], [3.9, 1.52, 23.63], [0.402, 2.961, 22.104], [0.335, 7.117, 18.044], [3.697, 9.419, 16.762], [2.148, 4.372, 21.621], [7.218, 3.503, 13.27], [3.903, 8.21, 22.101], [2.152, 1.846, 21.812], [5.651, 7.097, 21.818], [2.148, 9.621, 21.617], [4.138, 2.035, 18.228], [9.041, 4.658, 19.533], [0.398, 9.58, 23.569], [0.402, 6.772, 23.63], [0.365, 1.917, 16.498], [0.307, 3.23, 20.031], [0.401, 8.209, 22.1], [3.488, 0.108, 18.567], [7.401, 2.966, 22.107], [9.346, 9.688, 19.507], [7.402, 6.774, 23.632], [3.902, 2.961, 22.104], [0.319, 7.794, 16.087], [0.264, 1.795, 18.585], [0.402, 1.521, 23.629], [9.149, 5.626, 23.207], [5.653, 1.848, 21.818], [10.538, 9.541, 14.235], [7.277, 7.212, 18.105], [5.652, 5.625, 23.208], [9.151, 1.849, 21.816], [0.4, 4.33, 23.575], [3.737, 7.881, 15.564], [1.937, 4.522, 19.422], [4.215, 2.917, 19.972], [2.151, 7.095, 21.814], [0.524, 0.461, 20.116], [7.4, 8.215, 22.104], [3.773, 6.204, 17.104], [1.827, 8.142, 14.419], [5.435, 8.565, 17.827], [7.463, 1.829, 17.21], [9.299, 3.281, 18.006], [4.393, 10.297, 13.576], [-0.003, 9.34, 11.519], [5.71, 3.568, 12.123], [0.332, 5.752, 19.708], [7.422, 5.892, 19.722], [9.432, 5.822, 14.726], [0.802, 3.586, 14.387], [8.77, 8.306, 15.137], [2.626, 4.215, 13.652], [8.811, 0.864, 18.639], [7.252, 7.496, 16.09], [2.208, 10.044, 15.624], [8.221, 1.42, 13.597], [10.117, 4.164, 16.091], [4.336, 0.885, 16.115], [2.175, 2.747, 18.3], [3.304, 4.895, 15.332], [8.726, 0.042, 15.838]]}, "run_times": ["melt and quench of 2 cells with the learned potential PET-MAD, 64 runs (167 atoms): 2,068 to 5,262 s each on 4 vCPUs (AMD EPYC, Intel Xeon).", "r²SCAN relaxation in VASP, 128 runs (167 atoms): 1,281 to 13,931 s each on 16 vCPUs (AMD EPYC, Intel Xeon).", "HSE06 single point in VASP, 4 runs (167 atoms): 1,666 to 3,541 s each on 16 vCPUs (AMD EPYC, Intel Xeon)."]}